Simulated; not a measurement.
{"material": "amorphous SiO₂/largely crystalline HfO₂ with an oxide layer of 75% Ti and 25% Y", "family": "dipole layers between amorphous silica and largely crystalline hafnia", "design": {"dopant": "Ti", "codopant": "Y", "share": 25}, "added_cations_1e14_per_cm2": {"Ti": 5.44, "Y": 1.81}, "method": "Learned potentials made this structure. NEP89 quenched the two films, and PET-MAD relaxed them, and then, with every mass set to 25 u, melted the middle of the stack at 5000 K, held it at 3200 K for 4.5 ps, cooled it to 1400 K in 9 ps and then to 100 K, and relaxed it. r²SCAN at 500 eV (PAW, Γ point, dipole correction) then relaxed it for up to 12 steps, towards 0.12 eV/Å. Atoms tagged 0 stayed where the potentials put them, and those tagged 2 moved as one body. The undoped stacks' and crystalline oxides' values were calculated beforehand in the DFT code, with the same PAW files. A threshold shift is the vacuum step of a blank, which is the same stack with a layer of HfO₂, less this stack's.", "check_against_measurements": "This method missed its check: for six elements, differences between mean shifts were 0.32 V off, where 0.25 was allowed and predicting no change gives 0.44. That supports a large change's direction, and not its size. The other quantities are unchecked. Measured with Ti alone, in other stacks: about +0.25 V for 1 nm of its oxide (Maeng et al., Applied Physics Letters 96, 082905, 2010). Measured with Y alone, in other stacks: −0.14 V for 0.1 nm of its oxide, and −0.22 V for 0.7 nm (Zheng et al., IEEE Transactions on Electron Devices, 2022).", "limits": "There is no silicon channel, gate metal or fixed charge, and the layer was put at the interface by hand. The potentials have no explicit long-range electrostatics. PET-MAD's energies favour large dipoles more than r²SCAN's do, so it probably exaggerates differences between layers. The slab's free faces can set its gap. The melt's height is fixed by an assumed volume for each oxide, which the added thickness mostly repeats.", "note": "This is one small glass. Its step scatters from glass to glass by 0.6 to 1.2 V, depending on the layer, so only the mean of many is a prediction. A state's shares are as the DFT code divides it among the atoms, and another division would give other shares.", "zero_of_the_shifts": "The blank only adds HfO₂ to HfO₂, which should shift nothing, yet its vacuum step lies 0.26 ± 0.05 V from that of the stack with no layer, for an unknown cause. So the zero of these shifts is unsure by about that much, and those from the blank were mostly more negative than the measured ones. This layer's mean shift is negative from the blank and positive from the stack with no layer, so the calculation doesn't show which way it moves a threshold.", "threshold_shift_of_all_cells_V": {"mean": -0.105, "standard_error": 0.063, "cells": 127, "mean_from_the_stack_with_no_layer": 0.158}, "r2SCAN": {"vacuum_step_hafnia_less_silica_eV": -1.785, "slab_gap_eV": 3.165, "highest_filled_state_shares": {"Si": 0.01, "O": 0.95, "Hf": 0.02, "Ti": 0.01, "Y": 0.02}, "lowest_empty_state_shares": {"Si": 0.0, "O": 0.18, "Hf": 0.03, "Ti": 0.79, "Y": 0.0}, "threshold_shift_V": -0.236, "largest_force_left_eV_per_angstrom": 0.086, "dopants": {"Ti": {"effective_coordination_number": 4.12, "oxygen_bond_angstrom": 1.861, "share_of_its_oxygens_on_Si": 0.19, "share_of_its_oxygens_on_Hf": 0.62}, "Y": {"effective_coordination_number": 4.9, "oxygen_bond_angstrom": 2.231, "share_of_its_oxygens_on_Si": 0.5, "share_of_its_oxygens_on_Hf": 0.5}}, "Si_O_Si_bridges": 45, "oxygens_on_one_Si": 6, "O_O_bonds": 0}, "structure_from_the_learned_potentials": {"cell_angstrom": [10.5, 10.5, 29.0], "elements": "Si O O Si O O Si O O O O O O O O O O O Si Si O Si O O O O Si Si O O Si O O Si Si O Si O Si Si O O O O Si Si O O O O O O O Si Si O O O Si Si Si O O Si O O O Si O O O Si O Hf Hf O Hf O O O Hf O O Hf O O O O O O Hf Hf Hf O O O O Hf O Hf Hf O O Hf Hf O O Hf O Hf Hf O Hf O Hf O Hf O O O O O Hf O O Hf O O O Hf O O O O O O O O O O O Hf O Hf O O O O Ti O O O O O Ti Ti Ti O Ti O O Y Ti O O O Y", "tags": "11011001011100100110111101100100010001010000011110010010001101101000101011122212211221222112121122221112122112222112111122112212112121122122111211111111111111111111111", "positions_angstrom": [[4.226, 10.206, 11.612], [3.22, 6.534, 10.06], [6.627, 9.704, 5.573], [9.571, 2.065, 12.188], [8.548, 6.069, 12.349], [6.718, 4.893, 7.767], [4.509, 2.993, 8.48], [5.888, 2.919, 9.331], [7.6, 8.615, 7.865], [2.505, 5.655, 17.902], [5.975, 5.838, 12.145], [6.997, 9.955, 10.243], [5.556, 5.339, 5.43], [1.045, 4.351, 6.091], [4.096, 9.795, 10.052], [8.348, 3.036, 8.43], [1.243, 9.675, 5.704], [7.523, 4.738, 10.31], [1.809, 6.314, 10.913], [0.204, 8.68, 6.481], [7.548, 3.817, 19.492], [7.009, 0.183, 11.702], [2.836, 0.308, 12.137], [0.808, 7.414, 10.26], [4.457, 6.346, 7.55], [8.129, 1.318, 11.926], [5.626, 5.835, 13.712], [7.862, 9.688, 6.65], [9.864, 2.401, 6.394], [1.252, 4.804, 10.542], [4.021, 10.445, 8.59], [7.293, 3.114, 5.982], [2.915, 6.08, 5.457], [0.852, 3.312, 10.075], [3.371, 5.82, 8.612], [4.822, 3.277, 6.901], [7.117, 3.914, 9.011], [9.937, 2.935, 10.842], [1.555, 5.878, 6.346], [7.378, 6.04, 11.268], [3.652, 4.265, 9.03], [3.831, 10.454, 5.47], [1.917, 5.953, 7.928], [3.85, 1.557, 8.679], [6.113, 4.17, 6.428], [1.484, 0.727, 11.353], [7.183, 7.308, 10.24], [2.874, 2.239, 18.272], [5.47, 0.75, 11.821], [1.891, 1.73, 6.322], [5.171, 9.845, 7.608], [1.841, 2.146, 10.651], [8.015, 0.734, 7.139], [0.844, 2.901, 6.827], [5.776, 8.932, 13.639], [9.223, 9.119, 5.972], [2.683, 10.059, 7.754], [0.941, 3.118, 8.44], [0.289, 8.808, 9.688], [7.73, 8.668, 9.535], [2.395, 0.167, 6.268], [1.932, 6.538, 12.488], [7.096, 9.556, 12.93], [8.362, 2.306, 6.96], [1.102, 10.069, 10.295], [4.749, 7.971, 5.551], [0.517, 7.113, 6.089], [4.431, 6.442, 5.936], [9.232, 8.91, 10.065], [0.293, 8.938, 8.088], [7.459, 0.386, 16.221], [5.069, 9.499, 6.009], [8.565, 6.851, 15.783], [6.843, 1.87, 19.444], [8.967, 7.344, 18.174], [3.673, 9.162, 21.75], [4.79, 7.414, 22.039], [6.155, 0.411, 23.512], [2.121, 9.504, 17.465], [3.671, 5.667, 21.751], [4.788, 0.412, 22.037], [9.613, 2.92, 13.568], [9.022, 3.718, 16.034], [7.454, 9.156, 23.14], [3.673, 2.164, 21.749], [10.25, 7.526, 19.865], [8.923, 5.66, 21.751], [6.199, 2.156, 21.553], [8.598, 0.406, 23.562], [7.022, 8.086, 17.421], [0.334, 2.874, 15.456], [2.205, 9.161, 23.144], [1.137, 5.742, 19.456], [3.349, 3.914, 23.563], [2.235, 7.588, 19.48], [5.028, 3.977, 19.878], [8.598, 3.905, 23.561], [4.788, 3.915, 22.037], [8.603, 7.408, 23.568], [7.45, 2.156, 23.138], [3.831, 0.514, 18.485], [4.698, 9.162, 18.005], [2.349, 0.295, 19.783], [2.202, 2.163, 23.139], [3.734, 7.293, 18.148], [0.906, 3.913, 23.513], [8.924, 9.156, 21.75], [0.965, 9.314, 19.422], [2.25, 4.044, 19.814], [10.042, 7.408, 22.042], [10.038, 3.908, 22.038], [0.953, 9.151, 21.56], [7.453, 5.657, 23.14], [3.577, 7.563, 16.072], [6.326, 8.932, 19.353], [3.354, 7.415, 23.57], [1.164, 2.27, 19.438], [7.679, 5.582, 17.74], [5.655, 1.843, 17.831], [5.243, 0.39, 19.942], [6.201, 9.154, 21.556], [6.161, 7.408, 23.513], [3.71, 4.068, 18.341], [0.466, 2.927, 17.555], [6.156, 3.911, 23.511], [2.202, 5.663, 23.143], [5.116, 5.765, 17.881], [0.949, 2.156, 21.555], [9.934, 9.161, 17.756], [9.126, 3.96, 18.024], [6.2, 5.658, 21.555], [3.965, 3.841, 16.368], [0.951, 5.657, 21.557], [10.256, 3.875, 19.882], [0.529, 7.876, 15.479], [3.348, 0.414, 23.562], [8.922, 2.155, 21.747], [6.698, 5.207, 14.779], [0.911, 7.407, 23.518], [0.907, 0.413, 23.513], [8.52, 1.983, 18.166], [6.421, 5.547, 19.462], [5.001, 7.327, 19.885], [10.038, 0.407, 22.038], [7.616, 7.324, 19.712], [0.228, 0.914, 12.36], [5.449, 2.253, 14.704], [10.362, 0.518, 19.824], [3.599, 9.414, 15.862], [3.956, 0.683, 16.432], [4.581, 8.904, 12.538], [5.3, 9.81, 14.935], [5.862, 7.418, 14.284], [2.214, 9.728, 14.863], [0.759, 9.478, 16.081], [8.799, 0.367, 17.378], [6.938, 6.6, 16.247], [7.638, 10.424, 19.035], [3.881, 3.345, 14.748], [4.154, 5.172, 13.983], [0.656, 4.821, 14.92], [9.015, 5.13, 14.232], [5.74, 1.082, 15.979], [2.24, 2.634, 14.671], [10.22, 5.765, 18.006], [10.232, 0.646, 16.085], [2.039, 6.441, 14.592]]}, "structure_after_r2SCAN": {"cell_angstrom": [10.5, 10.5, 29.0], "elements": "Si O O Si O O Si O O O O O O O O O O O Si Si O Si O O O O Si Si O O Si O O Si Si O Si O Si Si O O O O Si Si O O O O O O O Si Si O O O Si Si Si O O Si O O O Si O O O Si O Hf Hf O Hf O O O Hf O O Hf O O O O O O Hf Hf Hf O O O O Hf O Hf Hf O O Hf Hf O O Hf O Hf Hf O Hf O Hf O Hf O O O O O Hf O O Hf O O O Hf O O O O O O O O O O O Hf O Hf O O O O Ti O O O O O Ti Ti Ti O Ti O O Y Ti O O O Y", "tags": "11011001011100100110111101100100010001010000011110010010001101101000101011122212211221222112121122221112122112222112111122112212112121122122111211111111111111111111111", "positions_angstrom": [[4.187, 10.221, 11.56], [3.207, 6.548, 10.049], [6.627, 9.704, 5.573], [9.528, 2.087, 12.067], [8.552, 6.227, 12.213], [6.718, 4.893, 7.767], [4.509, 2.993, 8.48], [5.882, 2.936, 9.347], [7.6, 8.615, 7.865], [2.506, 5.848, 17.502], [5.967, 5.899, 11.98], [6.971, 10.034, 10.123], [5.556, 5.339, 5.43], [1.045, 4.351, 6.091], [4.064, 9.762, 10.026], [8.348, 3.036, 8.43], [1.243, 9.675, 5.704], [7.569, 4.77, 10.27], [1.78, 6.342, 10.862], [0.204, 8.68, 6.481], [7.555, 3.996, 19.177], [6.979, 0.226, 11.589], [2.815, 0.336, 12.098], [0.766, 7.425, 10.214], [4.457, 6.346, 7.55], [8.069, 1.379, 11.833], [5.607, 5.889, 13.532], [7.862, 9.688, 6.65], [9.864, 2.401, 6.394], [1.226, 4.826, 10.528], [4.021, 10.445, 8.59], [7.293, 3.114, 5.982], [2.915, 6.08, 5.457], [0.852, 3.333, 10.05], [3.371, 5.82, 8.612], [4.822, 3.277, 6.901], [7.117, 3.914, 9.011], [9.91, 2.928, 10.724], [1.555, 5.878, 6.346], [7.384, 6.112, 11.153], [3.652, 4.265, 9.03], [3.831, 10.454, 5.47], [1.917, 5.953, 7.928], [3.85, 1.557, 8.679], [6.113, 4.17, 6.428], [1.46, 0.756, 11.324], [7.138, 7.366, 10.151], [2.905, 2.429, 17.967], [5.434, 0.759, 11.756], [1.891, 1.73, 6.322], [5.171, 9.845, 7.608], [1.839, 2.188, 10.666], [8.015, 0.734, 7.139], [0.844, 2.901, 6.827], [5.781, 8.976, 13.493], [9.223, 9.119, 5.972], [2.683, 10.059, 7.754], [0.941, 3.118, 8.44], [0.263, 8.836, 9.681], [7.721, 8.721, 9.5], [2.395, 0.167, 6.268], [1.895, 6.608, 12.423], [7.104, 9.553, 12.767], [8.362, 2.306, 6.96], [1.095, 10.094, 10.267], [4.749, 7.971, 5.551], [0.517, 7.113, 6.089], [4.431, 6.442, 5.936], [9.209, 8.967, 10.07], [0.293, 8.938, 8.088], [7.464, 0.573, 15.884], [5.069, 9.499, 6.009], [8.548, 7.001, 15.497], [6.839, 2.06, 19.09], [8.973, 7.516, 17.811], [3.688, 9.353, 21.384], [4.805, 7.605, 21.673], [6.17, 0.602, 23.146], [2.072, 9.696, 17.111], [3.686, 5.858, 21.385], [4.803, 0.604, 21.671], [9.587, 3.011, 13.388], [9.001, 3.816, 15.769], [7.468, 9.347, 22.774], [3.688, 2.356, 21.383], [10.259, 7.706, 19.497], [8.938, 5.851, 21.385], [6.214, 2.348, 21.187], [8.612, 0.598, 23.196], [6.993, 8.25, 17.093], [0.327, 2.951, 15.182], [2.22, 9.352, 22.778], [1.144, 5.932, 19.082], [3.364, 4.106, 23.197], [2.241, 7.774, 19.108], [5.037, 4.166, 19.512], [8.612, 4.096, 23.195], [4.802, 4.106, 21.671], [8.617, 7.6, 23.202], [7.465, 2.347, 22.772], [3.844, 0.709, 18.15], [4.674, 9.35, 17.671], [2.353, 0.462, 19.423], [2.217, 2.354, 22.773], [3.75, 7.473, 17.806], [0.921, 4.104, 23.147], [8.939, 9.347, 21.384], [0.959, 9.498, 19.055], [2.268, 4.256, 19.443], [10.056, 7.599, 21.676], [10.052, 4.099, 21.672], [0.968, 9.343, 21.194], [7.468, 5.848, 22.774], [3.561, 7.767, 15.763], [6.328, 9.109, 18.993], [3.369, 7.606, 23.204], [1.19, 2.445, 19.094], [7.7, 5.746, 17.442], [5.664, 2.034, 17.47], [5.256, 0.583, 19.59], [6.216, 9.346, 21.19], [6.176, 7.6, 23.147], [3.713, 4.259, 17.977], [0.478, 3.066, 17.254], [6.171, 4.102, 23.145], [2.217, 5.854, 22.777], [5.132, 5.943, 17.502], [0.964, 2.348, 21.189], [9.904, 9.347, 17.418], [9.126, 4.128, 17.721], [6.215, 5.849, 21.189], [3.919, 3.943, 16.019], [0.965, 5.848, 21.191], [10.282, 4.071, 19.54], [0.499, 7.992, 15.245], [3.363, 0.605, 23.196], [8.937, 2.347, 21.381], [6.683, 5.27, 14.588], [0.926, 7.599, 23.152], [0.922, 0.604, 23.147], [8.526, 2.154, 17.869], [6.43, 5.726, 19.111], [5.012, 7.498, 19.521], [10.053, 0.598, 21.672], [7.625, 7.512, 19.364], [0.167, 0.929, 12.292], [5.418, 2.38, 14.341], [10.363, 0.699, 19.462], [3.54, 9.615, 15.553], [3.937, 0.878, 16.093], [4.547, 8.9, 12.449], [5.312, 9.927, 14.724], [5.857, 7.467, 14.137], [2.154, 9.909, 14.544], [0.716, 9.633, 15.735], [8.785, 0.546, 17.063], [6.913, 6.735, 15.959], [7.63, 10.59, 18.683], [3.826, 3.42, 14.4], [4.122, 5.269, 13.746], [0.645, 4.912, 14.72], [9.039, 5.241, 14.037], [5.738, 1.246, 15.644], [2.196, 2.702, 14.318], [10.226, 5.938, 17.644], [10.216, 0.826, 15.766], [2.034, 6.512, 14.494]]}, "run_times": ["melt and quench of 2 cells with the learned potential PET-MAD, 64 runs (167 atoms): 3,027 to 7,310 s each on 4 vCPUs (AMD EPYC, Intel Xeon).", "r²SCAN relaxation, 128 runs (167 atoms): 113 to 884 s each on 16 vCPUs (AMD EPYC, Intel Xeon).", "HSE06 single point, 4 runs (167 atoms): 478 to 940 s each on 16 vCPUs (AMD EPYC, Intel Xeon)."]}